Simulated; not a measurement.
{"reaction": "GeI4 → GeI3 + I", "what": "Loss of I from germanium tetraiodide as a radical, in the gas", "about": "Each species is calculated as one uncharged molecule in vacuum, in its lowest form found, whatever its form in a real solid, liquid or vapour. Molecules are chosen to fill series, and some have never been made.", "series": ["Loss of I from MI4 as a radical, in the gas", "Loss of X from GeX4 as a radical, in the gas", "Loss of I from GeIZ3 as a radical, in the gas", "Loss of I from GeIₙH₄₋ₙ as a radical, in the gas", "Loss of I from GeIₙ as a radical, in the gas"], "method": {"program": "The DFT code, in Gaussian basis sets, with all electrons and scalar relativity (X2C).", "structures": "Shapes, conformers and spins were searched with the learned potential OrbMol-v2. The lowest few of each spin were then relaxed in PBE0-D3(BJ), which also gave the harmonic vibrations. That used x2c-TZVPPall on C and H, and the energies' basis on other atoms.", "energies": "Single points on those structures, each with a search for lower electronic states, in x2c-TZVPPall (quadruple zeta from K on) with added diffuse functions, and with no counterpoise correction. Open shells are unrestricted, and so is a singlet where that lowers it. Each species has the spin that is lowest in ωB97M-V, which is the main method. ωB97M(2) is a double hybrid.", "CCSD(T)": "On restricted Hartree–Fock orbitals, in x2c-TZVPPall, plus MP2's change on going to x2c-QZVPPall with added diffuse functions. Hf to Hg instead have cc-pwCVTZ-PP and cc-pwCVQZ-PP, with core potentials. The valence is correlated, with any shells just under it, and the rest is frozen. It isn't extrapolated to a complete basis.", "thermal_terms": "An ideal gas at 1 bar, of rigid rotors with PBE0-D3(BJ)'s unscaled harmonic vibrations. The entropy of modes under about 100 cm⁻¹ is damped by Grimme's formula. Only one conformer counts, so entropies and free energies of floppy molecules are rough. All the methods share these terms, and the spin–orbit shift.", "charges_and_bond_orders": "Intrinsic charges and spin populations come from the DFT code's own form of intrinsic atomic orbitals, and bond orders are Wiberg–Mayer indices in similar orbitals.", "spin_orbit_coupling": "Its shift is that of self-consistent two-component PBE0, in a triple-zeta basis with spin–orbit core potentials on heavy atoms. A light degenerate radical has its first-order lowering instead, and a free F, Cl or Br atom has its hydride's shift plus that lowering (an atom's from the DFT code's built-in PBE atom)."}, "check_against_measurements": "On 36 measured main-group bond enthalpies (nearly all to H, halogens or alkyls, and none of them to Ga or In), ωB97M-V is off by a mean of 10 kJ/mol (3.1%), and passes the marks that were set beforehand. Its changes between like molecules are 18% off, and 40 of the 40 clear ones have the right sign. The other methods' mean errors are PBE0-D3(BJ) 4.7% on 39, r²SCAN-D4 5.4% on 39, ωB97M(2) 3.3%, CCSD(T) 3.3% on 38. Cases that the two ωB97M functionals were probably fitted to don't count for those.", "check_of_the_search": "Of 139 random reactions that were searched again, with 2.5 times the effort and other random starts, 0 of 263 species and 2 of 32 saddles came out over 4 kJ/mol lower. The largest fall in a barrier was 41 kJ/mol (13%). The reaction enthalpies moved by a mean of 0.1 kJ/mol (0.04%). That leaves out 1 whose repeat hadn't ended.", "products_less_reactants": {"enthalpy_at_298_K_kJ_per_mol": {"ωB97M-V": 206.1, "PBE0-D3(BJ)": 214.4, "r²SCAN-D4": 202.6, "ωB97M(2)": 226.5, "CCSD(T)": 223.7}, "agreement": "The 5 values agree on its sign. They span 24 kJ/mol, or 12% of ωB97M-V's.", "its_parts_kJ_per_mol": {"ωB97M-V electronic energy": 239.3, "spin–orbit shift": -31.5, "PBE0-D3(BJ) zero-point energy": -2.5, "heating to 298 K": 0.8}, "PBE0-D3(BJ)_entropy_at_298_K_J_per_mol_K": 155, "ωB97M-V_Gibbs_energy_at_1_bar_kJ_per_mol": {"298 K": 160, "500 K": 127, "700 K": 95}, "D3(BJ)_dispersion's_part_of_PBE0's_value_kJ_per_mol": 13.0}, "the_broken_bond_in_PBE0-D3(BJ)": {"ligand": "I", "distances_Å": {"Ge–I": 2.504}, "bond_order": 0.94, "relaxed_force_constant_N_per_m": 165, "ligand's_intrinsic_charge_e": -0.09, "ligand's_Bader_charge_e": -0.26, "electronic_energy_to_part_the_unrelaxed_fragments_kJ_per_mol": 248, "their_relaxation_afterwards_kJ_per_mol": {"the rest": -2, "the ligand": 0}}, "ceilings_on_the_rate": {"method": "A rough ceiling, as no path was searched: the equilibrium constant, times the rate at which the two products would rejoin if every collision of hard spheres 5 Å across did so, and at most kT/h. A barrier to rejoining, a change of spin or the need to line up makes the real rate lower, perhaps by powers of ten. It's the forward rate alone, in the high-pressure limit, so a small molecule at a reactor's pressure can be far slower, and a surface far faster. The rates aren't checked against measurements, and an error of 10 kJ/mol changes one 8-fold at 300 °C. The methods share their entropies, whose error can be tenfold too, and isn't in the spread.", "200 °C": {"log10_of_the_rate_per_s": {"ωB97M-V": -5.0, "PBE0-D3(BJ)": -5.9, "r²SCAN-D4": -4.6, "ωB97M(2)": -7.2, "CCSD(T)": -6.9}, "spread_across_methods_in_powers_of_ten": 2.6, "in_ωB97M-V": {"set_by": "the products' parting", "ΔH_kJ_per_mol": 206, "log10_of_the_prefactor_of_exp(−ΔH/RT)_per_s": 17.7}}, "300 °C": {"log10_of_the_rate_per_s": {"ωB97M-V": -1.0, "PBE0-D3(BJ)": -1.7, "r²SCAN-D4": -0.7, "ωB97M(2)": -2.8, "CCSD(T)": -2.6}, "spread_across_methods_in_powers_of_ten": 2.2, "in_ωB97M-V": {"set_by": "the products' parting", "ΔH_kJ_per_mol": 205, "log10_of_the_prefactor_of_exp(−ΔH/RT)_per_s": 17.7}}, "400 °C": {"log10_of_the_rate_per_s": {"ωB97M-V": 1.8, "PBE0-D3(BJ)": 1.2, "r²SCAN-D4": 2.1, "ωB97M(2)": 0.2, "CCSD(T)": 0.5}, "spread_across_methods_in_powers_of_ten": 1.9, "in_ωB97M-V": {"set_by": "the products' parting", "ΔH_kJ_per_mol": 205, "log10_of_the_prefactor_of_exp(−ΔH/RT)_per_s": 17.7}}}, "species": [{"species": "GeI4", "name": "germanium tetraiodide", "formula": "GeI4", "spin": "singlet", "starts_relaxed": {"by the learned potential": 16, "by DFT, until clearly higher": 3}, "in_PBE0-D3(BJ)": {"bonds_to_the_centre": [{"ligand": "I", "count": 4, "distances_Å": {"Ge–I": 2.504}, "bond_order": 0.94, "relaxed_force_constant_N_per_m": 165, "ligand's_intrinsic_charge_e": -0.09}], "angles_degrees": {"I–Ge–I": [109, 110]}, "centre's_charge_e": {"intrinsic": 0.35, "Bader": 1.04}, "dipole_moment_D": 0.0, "highest_filled_level_eV": -7.8, "orbital_gap_eV": 4.25, "zero_point_energy_kJ_per_mol": 7.8, "entropy_at_298_K_J_per_mol_K": 414, "strongest_harmonic_infrared_bands_[cm⁻¹,km/mol]": [[268, 124]], "atoms_Å": "Ge 0.000 0.000 0.000; I 0.597 -2.428 0.134; I 0.102 0.754 -2.386; I 1.618 1.335 1.367; I -2.318 0.341 0.883"}}, {"species": "GeI3", "name": "germanium triiodide", "formula": "GeI3", "spin": "doublet", "⟨S²⟩_in_ωB97M-V": 0.76, "starts_relaxed": {"by the learned potential": 16, "by DFT, until clearly higher": 3}, "in_PBE0-D3(BJ)": {"bonds_to_the_centre": [{"ligand": "I", "count": 3, "distances_Å": {"Ge–I": 2.536}, "bond_order": 1.02, "relaxed_force_constant_N_per_m": 142, "ligand's_intrinsic_charge_e": -0.09}], "angles_degrees": {"I–Ge–I": [110]}, "centre's_charge_e": {"intrinsic": 0.27, "Bader": 0.84}, "centre's_intrinsic_spin_population": 0.46, "dipole_moment_D": 0.52, "highest_filled_level_eV": -6.84, "orbital_gap_eV": 2.23, "zero_point_energy_kJ_per_mol": 5.3, "entropy_at_298_K_J_per_mol_K": 388, "strongest_harmonic_infrared_bands_[cm⁻¹,km/mol]": [[186, 1], [251, 89]], "atoms_Å": "Ge 0.000 0.000 0.000; I 2.070 1.246 0.770; I -1.259 1.374 -1.720; I 0.647 -2.244 -0.986"}}, {"species": "I", "name": "iodine atom", "formula": "I", "smiles": "[I]", "spin": "doublet", "⟨S²⟩_in_ωB97M-V": 0.753}], "run_times": ["search over shapes, conformers and spins, with the learned potential OrbMol-v2, 2 runs (4 to 5 atoms): 15 to 16 s each on 4 vCPUs (AMD EPYC, Intel Xeon).", "PBE0-D3(BJ) relaxations and vibrations, in the DFT code (5 atoms): 442 s on 8 vCPUs (AMD EPYC).", "single points in four functionals, with PBE0's charges and bond orders, in the DFT code (5 atoms): 62 s on 8 vCPUs (AMD EPYC).", "PBE0-D3(BJ) relaxations and vibrations, in the DFT code, 2 runs (1 to 4 atoms): 6 to 963 s each on 4 vCPUs (AMD EPYC).", "single points in four functionals, with PBE0's charges and bond orders, in the DFT code, 2 runs (1 to 4 atoms): 7 to 139 s each on 4 vCPUs (AMD EPYC).", "PBE0 single points without and with spin–orbit coupling, in the DFT code, 3 runs (1 to 5 atoms): 4 to 52 s each on 4 vCPUs (AMD EPYC).", "CCSD(T) in a triple-zeta basis, and MP2 in a quadruple-zeta one, in the DFT code, 2 runs (4 to 5 atoms): 105 to 218 s each on 16 vCPUs (AMD EPYC).", "CCSD(T) in a triple-zeta basis, and MP2 in a quadruple-zeta one, in the DFT code (1 atoms): 5 s on 4 vCPUs (AMD EPYC).", "PBE0-D3(BJ) single points of the two unrelaxed fragments, in the DFT code (4 atoms): 33 s on 4 vCPUs (AMD EPYC)."]}